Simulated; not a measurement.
{"formula": "Sr5Ga6O14", "space_group": "P2_1/c", "property": "point defect", "of": {"defect": "N on O's site", "site": ["O", "4e", 0.3369, 0.2381, 0.6387]}, "method": {"name": "r²SCAN supercell at one k-point, searched from several starting structures in PBEsol, relaxed in VASP, given its energies by single points in our DFT code, corrected for its size, and set against HSE06's band edges", "program": "VASP 6.6.1 for the supercells' structures, with our DFT code for their energies, our DFT code for the band edges and the permittivity, and pydefect 0.10.1 for the correction", "known_error": "Twenty-four acceptors' levels were 0.26 eV from measured ones on average, and mostly too deep; formation energies were 0.5 eV off for Schottky and Frenkel pairs, nearly all in halides, and a like calculation of neutral oxygen vacancies was 0.8 eV off. All those tests but the oxygen vacancies' had VASP's energies for the supercells, and not our DFT code's. The cells weren't relaxed again in our DFT code, which would usually change the energies only slightly. A capture's relaxation and emission peak are more sensitive to that."}, "notes": ["The remaining notes are on the crystal's structure and ground state.", "The measured crystal that matches it was made under high pressure, and may be only metastable at normal pressure.", "The gap in r²SCAN is typically 20 to 30% too narrow, by our tests."], "caution": "Some of these results are doubtful; see the notes after them.", "structure": {"cell": {"a": 8.156, "b": 8.191, "c": 10.894, "beta": 92.33}, "sites": [["Sr", "2a", 0, 0, 0], ["Sr", "4e", 0.1593, 0.09, 0.469], ["Sr", "4e", 0.4083, 0.7477, 0.0026], ["Ga", "4e", 0.1043, 0.7287, 0.7394], ["Ga", "4e", 0.2688, 0.0862, 0.753], ["Ga", "4e", 0.3867, 0.0598, 0.2122], ["O", "4e", 0.1015, 0.1816, 0.8377], ["O", "4e", 0.1058, 0.7208, 0.9056], ["O", "4e", 0.1633, 0.5774, 0.1618], ["O", "4e", 0.228, 0.5819, 0.6515], ["O", "4e", 0.3369, 0.2381, 0.6387], ["O", "4e", 0.4133, 0.0586, 0.3771], ["O", "4e", 0.4243, 0.0104, 0.8654]], "relaxed_in": "r²SCAN", "starting_structure": "a measured one from the Crystallography Open Database"}, "values": {"host_band_gap_eV": 4.76, "stable_charges": null, "transition_levels": [{"charges": "+3/+2", "above_valence_band_eV": null, "below_conduction_band_eV": null}, {"charges": "+2/+1", "above_valence_band_eV": null, "below_conduction_band_eV": null}, {"charges": "+1/0", "above_valence_band_eV": null, "below_conduction_band_eV": null}, {"charges": "0/-1", "above_valence_band_eV": 2.58, "below_conduction_band_eV": 2.19}], "formation_energy_with_fermi_level_at_valence_band_top_eV": {"+3": null, "+2": -0.29, "+1": null, "0": 2.22, "-1": 4.8}, "formation_energy_with_fermi_level_in_mid_gap_eV": 2.22, "growth_for_these_energies": {"favours_the_defect": "most", "chemical_potentials_from_elements_at_0_K_eV": {"N": -1.03, "O": -3.62}, "in_equilibrium_with": ["N₂ gas at 1000 K and 1 bar", "solid Sr₂Ga₂O₅ from the Materials Project", "solid GaN from the Materials Project"]}, "unpaired_electrons": {"+3": null, "+2": 1, "+1": 0, "0": 1, "-1": 0}, "capture_of_a_carrier": {"charge_before": -1, "captures": "hole", "zero_phonon_line_eV": 2.58, "relaxation_energy_eV": 1.07, "mean_phonon_energy_meV": 45, "huang_rhys_factor": 23.5, "classical_barrier_to_nonradiative_capture_eV": 0.53, "emission_peak_if_radiative_eV": 1.51, "emission_width_at_300_K_eV": 0.62}}, "ground_state": {"method": "r²SCAN", "program": "our DFT code", "energy_above_hull_meV_per_atom": 4, "magnetic_order": "none"}, "notes_on_the_results": {"notes": ["Charges from +3 to −1 were calculated, in a supercell of 100 atoms whose images lie 11.6 Å apart. There, at one mean-value k-point, away from Γ, VASP relaxed 16 defect structures with PBEsol, and then, with r²SCAN, the best at each charge that the defect held. A relaxation stops, often at its first step in the second functional, once it is predicted to gain under 4 meV more in the first or 8 meV in the second, and that gain is counted. One that runs out of steps may have up to 50 meV left. The size correction (after Kumagai and Oba) uses a static permittivity of 8.2 to 12.2 by axis. Of three sites it is on the one that is lowest at a charge of −1, by 0.19 and 0.50 eV in PBEsol. Its other charges were started only there, and on another site its levels may differ. Of the seven sites that O has, only three were calculated.", "Aligned by the mean electrostatic potential, HSE06's valence-band top lies 0.77 eV below r²SCAN's, and its conduction-band bottom 0.31 eV above r²SCAN's, whose gap is 3.68 eV with the supercell's settings. Unless it is said below, a deep level stays put while those edges move, so its depth changes by that edge's shift.", "The formation energies and levels are from single points in our DFT code with r²SCAN, at the same k-point, on the structures that VASP relaxed: the perfect cell's and the defect's at charges of +3, +2, +1, 0 and −1. The elements' energies are our DFT code's too, as the chemical potentials are. The structures, the spins, the orbitals that decide which states count and the relaxation that follows a capture are VASP's. So are r²SCAN's own gap and band edges above, and the energy by which the perfect crystal traps a carrier, which therefore compares only roughly with the energies here.", "At a charge of −1, it has 2 Ga at 1.86 Å and 2 Sr at 2.51 to 2.61 Å, where O had 2 Ga at 1.87 Å and 2 Sr at 2.60 to 2.64 Å. At a charge of 0, with one unpaired electron and 80% of the atoms' spin on one N, it has 2 Ga at 1.91 Å and 2 Sr at 2.63 to 2.68 Å, where O had 2 Ga at 1.87 Å and 2 Sr at 2.60 to 2.64 Å. At a charge of +2, with one unpaired electron and 83% of the atoms' spin on one N and one O, it has 1 O at 1.39 Å, 1 Ga at 1.95 Å and 1 Sr at 2.81 Å, where O had 2 Ga at 1.87 Å and 2 Sr at 2.60 to 2.64 Å (of which 1 Sr is now 3.08 Å away and 1 Ga is now 2.09 Å away), and lies 0.7 Å off the site, and one O atom has moved 1.3 Å towards the defect's site. At a charge of +3, it has 2 O at 1.42 to 1.54 Å, 1 Ga at 1.93 Å and 1 Sr at 2.65 Å, where O had 2 Ga at 1.87 Å and 2 Sr at 2.60 to 2.64 Å (of which 1 Sr is now 2.86 Å away and 1 Ga is now 3.88 Å away), and lies 1.4 Å off the site, and 3 O atoms have moved 0.7 to 0.9 Å off their sites.", "These energies put the crystal 4 meV per atom above its competing phases of other formulas, which is within the functional's error, so it is taken as level with them, which narrows the chemical potentials' range or fixes them.", "At a charge of −1 the defect can capture a hole from the valence-band top, which frees 2.58 eV. The atoms then move, by 4.8 amu^½ Å in mass-weighted distance, and give 1.07 eV to phonons, so the emission peaks at 1.51 eV. Of that relaxation, 0.38 eV is the correction for the cell's size, mostly for the ions' polarisation beyond it. The motion and its forces are only those within the cell. By the forces that set off that motion, the phonons' mean energy is 45 meV, and so the Huang–Rhys factor is 24. That makes the band 0.52 eV wide at half its height in the cold, and 0.62 eV at 300 K. The two states' parabolas cross 0.53 eV up, which is the classical barrier to capture without light. Any error in HSE06's gap passes into these energies. Stiff modes rule the phonons' mean energy, so the Huang–Rhys factor is a lower bound. The hole is taken from its band's edge, though by this method it first traps itself in this crystal, by 0.95 eV, which would lower the zero-phonon line by as much. In our tests in GaN, this method's emission peaks were 0.15 to 0.9 eV too low.", "The closed shell at a charge of +1 came out unstable beside a stable open one, from whose structure it wasn't started. So a lower form or spin of it may have been missed, and its energy and levels aren't settled.", "These numbers aren't settled, and are only for information. With the Fermi level at the valence-band top, the formation energy came out at 1.18 eV at a charge of +1. Counted from the valence-band top, the runs put the level (+2/0) at 1.26 eV.", "N₂ and O₂ are taken as no richer than at 1000 K and 1 bar, and all else is at 0 K. With the Fermi level near enough to the valence-band top its energy is below zero, so it would form until it had pushed the Fermi level back.", "By this method, the last hole at a charge of +3 is bound hardly more deeply, if at all, than one that traps itself in the perfect crystal, which gains 0.95 eV with its self-interaction avoided. So it may belong or pass to the host, and that charge may not be stable. Its structure at a charge of +1 isn't described here, and may differ by bonds that are broken or made. Only the nearest neighbours are listed, so longer bonds may be left out. HSE06 often makes so wide a gap too narrow, by a few tenths of an eV or, in the widest, by over 2 eV, so levels may lie further from one edge or both than is given, and one just inside the true gap may be missed. The edges' error also passes into the formation energies of charged states, and of those with a shallow or localised carrier.", "With two or more holes, this defect may have a lower structure than the search found, since the atoms around it can then bond or move in more ways than were tried. So the values that this is likeliest to change aren't given, and the others are for the structures that were found."]}, "run_times": {"this_property": ["Our DFT code, r²SCAN single point (50 atoms, 18 k-points): 12 s on 16 vCPUs (AMD EPYC).", "Our DFT code, r²SCAN single point, 6 runs (100 atoms, 1 k-point): from 50 s to 3.1 min (both of those: charged cell) on 4 vCPUs (Intel Xeon), summing to 13 min.", "Our DFT code, HSE06 single point with band energies (50 atoms, 8 k-points, bands at 1 k-point): 2.8 min on 32 vCPUs (AMD EPYC).", "Our DFT code, r²SCAN single point with band energies (50 atoms, 36 k-points, bands at 4 k-points): 19 s on 16 vCPUs (AMD EPYC).", "Our DFT code, r²SCAN DFPT Γ-point phonons, permittivity and Born charges with their ground state (50 atoms, 18 k-points, further k-points of its own for the field's response): 5.1 min on 16 vCPUs (AMD EPYC).", "pydefect, finite-size charge corrections, 18 runs: 2 to 3 s each on 4 vCPUs, summing to 44 s.", "Its runs, timed or not, include those on the perfect crystal, and any on an element, but not those behind its hull of competing phases."]}}